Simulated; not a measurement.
{"material": "amorphous SiO₂/largely crystalline HfO₂ with an oxide layer of 75% Y and 25% Sc", "family": "dipole layers between amorphous silica and largely crystalline hafnia", "design": {"dopant": "Y", "codopant": "Sc", "share": 25}, "added_cations_1e14_per_cm2": {"Sc": 1.81, "Y": 5.44}, "method": "Learned potentials made this structure. NEP89 quenched the two films, and PET-MAD relaxed them, and then, with every mass set to 25 u, melted the middle of the stack at 5000 K, held it at 3200 K for 4.5 ps, cooled it to 1400 K in 9 ps and then to 100 K, and relaxed it. r²SCAN at 500 eV (PAW, Γ point, dipole correction) then relaxed it for up to 12 steps, towards 0.12 eV/Å. Atoms tagged 0 stayed where the potentials put them, and those tagged 2 moved as one body. The undoped stacks' and crystalline oxides' values were calculated beforehand in the DFT code, with the same PAW files. A threshold shift is the vacuum step of a blank, which is the same stack with a layer of HfO₂, less this stack's.", "check_against_measurements": "This method missed its check: for six elements, differences between mean shifts were 0.32 V off, where 0.25 was allowed and predicting no change gives 0.44. That supports a large change's direction, and not its size. The other quantities are unchecked. Measured with Sc alone, in other stacks: −0.05 V for a whole film of its oxide, with fixed charge taken out (Adachi et al., ECS Transactions 11(4), 157, 2007). Measured with Y alone, in other stacks: −0.14 V for 0.1 nm of its oxide, and −0.22 V for 0.7 nm (Zheng et al., IEEE Transactions on Electron Devices, 2022).", "limits": "There is no silicon channel, gate metal or fixed charge, and the layer was put at the interface by hand. The potentials have no explicit long-range electrostatics. PET-MAD's energies favour large dipoles more than r²SCAN's do, so it probably exaggerates differences between layers. The slab's free faces can set its gap. The melt's height is fixed by an assumed volume for each oxide, which the added thickness mostly repeats.", "note": "This is one small glass. Its step scatters from glass to glass by 0.6 to 1.2 V, depending on the layer, so only the mean of many is a prediction. A state's shares are as the DFT code divides it among the atoms, and another division would give other shares.", "zero_of_the_shifts": "The blank only adds HfO₂ to HfO₂, which should shift nothing, yet its vacuum step lies 0.26 ± 0.05 V from that of the stack with no layer, for an unknown cause. So the zero of these shifts is unsure by about that much, and those from the blank were mostly more negative than the measured ones.", "threshold_shift_of_all_cells_V": {"mean": -0.371, "standard_error": 0.071, "cells": 128, "mean_from_the_stack_with_no_layer": -0.106}, "r2SCAN": {"vacuum_step_hafnia_less_silica_eV": -1.469, "slab_gap_eV": 4.361, "highest_filled_state_shares": {"O": 0.95, "Si": 0.04, "Hf": 0.0, "Y": 0.0, "Sc": 0.0}, "lowest_empty_state_shares": {"O": 0.42, "Si": 0.0, "Hf": 0.56, "Y": 0.02, "Sc": 0.01}, "threshold_shift_V": 0.08, "largest_force_left_eV_per_angstrom": 0.053, "dopants": {"Sc": {"effective_coordination_number": 4.36, "oxygen_bond_angstrom": 2.046, "share_of_its_oxygens_on_Si": 0.6, "share_of_its_oxygens_on_Hf": 0.3}, "Y": {"effective_coordination_number": 5.65, "oxygen_bond_angstrom": 2.291, "share_of_its_oxygens_on_Si": 0.39, "share_of_its_oxygens_on_Hf": 0.61}}, "Si_O_Si_bridges": 42, "oxygens_on_one_Si": 13, "O_O_bonds": 0}, "structure_from_the_learned_potentials": {"cell_angstrom": [10.5, 10.5, 29.0], "elements": "O O O Si O O Si Si O O O O O O Si O O Si Si O O O Si O O Si Si Si Si O O O Si Si O O O O O O O O O Si O Si O O O O O O Si Si Si O Si O Si O Si O O Si O Si Si O O O O O O O Hf O O O Hf O O O Hf O O O O Hf Hf Hf O Hf Hf Hf O Hf Hf O Hf O Hf Hf O O O Hf Hf O O O O O Hf O O O Hf O O O Hf Hf O Hf O Hf Hf O O O O O O O O O Hf O O O O O O O Y O O O Y O O Y O Sc O Y O Y O O Sc O Y O", "tags": "00101011101100111000011000001111010101111000110011001100011111110000110021212221121112122211212111211121221221111212221222212111111222112222121211111111111111111111", "positions_angstrom": [[1.993, 1.491, 8.945], [4.124, 2.274, 7.548], [10.214, 3.481, 11.588], [9.264, 4.665, 6.024], [1.015, 8.169, 10.236], [5.684, 2.677, 5.517], [4.654, 9.807, 9.644], [3.939, 9.44, 15.421], [7.669, 3.789, 11.76], [8.797, 4.752, 7.578], [7.097, 10.281, 12.438], [0.716, 5.652, 9.706], [2.145, 7.383, 8.008], [10.11, 0.345, 8.7], [6.377, 4.231, 10.832], [8.285, 1.265, 10.329], [3.441, 3.303, 9.931], [0.971, 0.713, 7.938], [4.201, 2.12, 5.942], [4.209, 0.537, 5.58], [8.827, 8.846, 6.033], [3.944, 2.596, 12.36], [8.652, 0.056, 9.306], [0.707, 1.694, 6.655], [6.186, 9.282, 6.013], [2.077, 8.446, 6.776], [9.853, 7.606, 6.343], [4.667, 9.713, 6.401], [4.33, 2.254, 10.844], [1.068, 9.809, 14.605], [8.254, 5.932, 13.896], [6.763, 4.764, 9.345], [0.854, 7.152, 8.973], [8.911, 7.0, 12.836], [7.365, 2.613, 7.647], [5.541, 9.31, 15.515], [4.688, 10.034, 7.99], [6.019, 9.192, 10.315], [1.945, 9.878, 12.044], [2.583, 7.387, 12.345], [3.508, 8.784, 10.162], [10.065, 7.369, 7.97], [2.804, 2.816, 5.369], [7.881, 3.848, 8.565], [4.296, 0.724, 10.359], [8.81, 2.664, 11.13], [1.689, 9.894, 7.38], [1.978, 3.761, 7.646], [9.736, 6.104, 11.773], [5.554, 5.126, 11.872], [3.549, 8.567, 6.1], [7.71, 10.076, 8.037], [1.937, 0.105, 13.48], [0.306, 5.019, 11.176], [2.926, 2.761, 8.515], [8.186, 3.61, 5.351], [1.425, 3.113, 6.261], [8.609, 9.298, 10.336], [7.698, 0.903, 13.426], [8.502, 0.238, 14.683], [7.319, 9.13, 11.304], [8.85, 1.835, 12.695], [5.826, 2.736, 10.542], [2.286, 8.517, 11.211], [9.304, 6.249, 5.607], [7.235, 2.443, 6.025], [7.643, 9.903, 6.426], [7.726, 0.898, 5.734], [8.957, 3.416, 9.641], [1.563, 4.791, 12.135], [0.268, 4.088, 5.69], [0.856, 7.983, 5.792], [8.431, 4.876, 23.597], [6.792, 7.189, 18.414], [1.887, 3.124, 23.221], [2.082, 3.858, 18.18], [8.429, 1.377, 23.592], [0.415, 10.125, 21.836], [9.802, 8.374, 22.122], [2.462, 1.277, 18.6], [7.122, 4.789, 19.513], [0.413, 3.126, 21.834], [5.781, 5.203, 18.074], [8.266, 9.953, 17.214], [9.678, 4.874, 19.986], [3.138, 10.132, 21.638], [4.428, 8.341, 20.028], [1.888, 10.125, 23.223], [1.888, 6.623, 23.217], [7.138, 6.624, 23.225], [8.613, 3.616, 15.032], [3.247, 6.814, 19.446], [4.554, 8.376, 22.119], [3.884, 10.115, 19.033], [3.182, 8.377, 23.589], [6.732, 8.693, 16.96], [8.327, 6.507, 19.55], [4.112, 6.284, 17.667], [7.134, 3.124, 23.222], [0.431, 7.665, 16.205], [8.386, 3.074, 19.556], [0.314, 4.751, 18.112], [0.739, 1.376, 23.649], [0.2, 4.879, 16.106], [3.182, 4.874, 23.587], [9.801, 1.375, 22.122], [3.541, 2.994, 19.326], [5.99, 8.378, 23.649], [5.664, 3.124, 21.831], [4.672, 4.092, 14.53], [4.74, 3.51, 17.786], [1.357, 6.397, 18.86], [8.818, 5.729, 15.882], [3.14, 6.626, 21.633], [3.401, 10.157, 16.808], [5.666, 6.626, 21.835], [4.549, 1.374, 22.122], [0.741, 4.877, 23.647], [9.39, 1.383, 20.054], [8.389, 10.125, 21.638], [7.137, 10.125, 23.221], [9.8, 4.875, 22.122], [8.432, 8.375, 23.595], [9.706, 9.216, 15.511], [0.741, 8.372, 23.648], [0.469, 8.177, 18.207], [1.72, 0.99, 16.763], [4.546, 1.339, 19.994], [9.944, 7.932, 13.702], [9.445, 3.304, 17.902], [9.397, 6.347, 17.858], [8.388, 6.625, 21.639], [0.416, 6.624, 21.827], [5.989, 4.875, 23.646], [6.476, 1.856, 14.043], [4.245, 4.95, 19.95], [4.553, 4.874, 22.117], [5.988, 1.374, 23.648], [3.135, 3.12, 21.634], [3.18, 1.376, 23.597], [2.264, 8.724, 18.89], [8.386, 3.128, 21.637], [2.9, 2.348, 15.731], [5.668, 10.126, 21.829], [0.16, 3.12, 13.991], [6.953, 5.15, 16.438], [2.316, 5.593, 14.572], [8.224, 7.774, 15.845], [6.802, 4.181, 13.886], [1.564, 1.635, 13.383], [7.326, 1.844, 18.454], [8.513, 1.876, 16.468], [5.798, 9.833, 18.387], [4.267, 2.089, 14.225], [3.525, 0.02, 14.171], [7.865, 10.422, 19.42], [7.654, 7.764, 12.125], [3.481, 5.268, 12.739], [9.456, 8.323, 19.718], [0.326, 9.98, 17.23], [1.588, 7.423, 14.398], [3.27, 8.045, 15.131], [3.171, 4.504, 16.214], [0.121, 1.841, 15.879]]}, "structure_after_r2SCAN": {"cell_angstrom": [10.5, 10.5, 29.0], "elements": "O O O Si O O Si Si O O O O O O Si O O Si Si O O O Si O O Si Si Si Si O O O Si Si O O O O O O O O O Si O Si O O O O O O Si Si Si O Si O Si O Si O O Si O Si Si O O O O O O O Hf O O O Hf O O O Hf O O O O Hf Hf Hf O Hf Hf Hf O Hf Hf O Hf O Hf Hf O O O Hf Hf O O O O O Hf O O O Hf O O O Hf Hf O Hf O Hf Hf O O O O O O O O O Hf O O O O O O O Y O O O Y O O Y O Sc O Y O Y O O Sc O Y O", "tags": "00101011101100111000011000001111010101111000110011001100011111110000110021212221121112122211212111211121221221111212221222212111111222112222121211111111111111111111", "positions_angstrom": [[1.993, 1.491, 8.945], [4.124, 2.274, 7.548], [10.256, 3.5, 11.496], [9.264, 4.665, 6.024], [0.989, 8.196, 10.201], [5.684, 2.677, 5.517], [4.663, 9.818, 9.617], [4.106, 9.47, 15.137], [7.705, 3.766, 11.71], [8.797, 4.752, 7.578], [7.033, 10.362, 12.341], [0.831, 5.647, 9.706], [2.145, 7.383, 8.008], [10.11, 0.345, 8.7], [6.422, 4.244, 10.802], [8.242, 1.297, 10.251], [3.437, 3.316, 9.932], [0.971, 0.713, 7.938], [4.201, 2.12, 5.942], [4.209, 0.537, 5.58], [8.827, 8.846, 6.033], [4.015, 2.646, 12.323], [8.648, 0.069, 9.285], [0.707, 1.694, 6.655], [6.186, 9.282, 6.013], [2.077, 8.446, 6.776], [9.853, 7.606, 6.343], [4.667, 9.713, 6.401], [4.368, 2.263, 10.809], [1.249, 9.986, 14.598], [8.451, 5.964, 13.743], [6.795, 4.799, 9.328], [0.854, 7.152, 8.973], [8.982, 7.083, 12.68], [7.365, 2.613, 7.647], [5.708, 9.316, 15.212], [4.688, 10.034, 7.99], [6.012, 9.177, 10.276], [1.976, 9.758, 12.027], [2.678, 7.266, 12.12], [3.498, 8.802, 10.057], [10.065, 7.369, 7.97], [2.804, 2.816, 5.369], [7.881, 3.848, 8.565], [4.316, 0.73, 10.355], [8.849, 2.658, 11.063], [1.689, 9.894, 7.38], [1.978, 3.761, 7.646], [9.633, 6.188, 11.498], [5.62, 5.147, 11.842], [3.549, 8.567, 6.1], [7.71, 10.076, 8.037], [2.049, 0.16, 13.344], [0.268, 5.068, 11.148], [2.926, 2.761, 8.515], [8.186, 3.61, 5.351], [1.425, 3.113, 6.261], [8.614, 9.327, 10.335], [7.781, 0.909, 13.301], [8.629, 0.181, 14.475], [7.3, 9.164, 11.265], [8.938, 1.804, 12.566], [5.844, 2.767, 10.467], [2.318, 8.47, 11.11], [9.304, 6.249, 5.607], [7.235, 2.443, 6.025], [7.643, 9.903, 6.426], [7.726, 0.898, 5.734], [8.997, 3.415, 9.59], [1.35, 4.934, 12.343], [0.268, 4.088, 5.69], [0.856, 7.983, 5.792], [8.645, 4.846, 23.267], [6.963, 7.154, 18.114], [2.101, 3.093, 22.891], [2.185, 3.721, 17.994], [8.643, 1.346, 23.263], [0.629, 10.094, 21.506], [10.016, 8.343, 21.792], [2.64, 1.192, 18.334], [7.264, 4.777, 19.234], [0.627, 3.095, 21.504], [5.928, 5.161, 17.777], [8.404, 9.94, 16.928], [9.852, 4.824, 19.69], [3.352, 10.101, 21.308], [4.64, 8.296, 19.709], [2.102, 10.094, 22.894], [2.102, 6.592, 22.887], [7.352, 6.594, 22.895], [8.797, 3.669, 14.795], [3.435, 6.783, 19.145], [4.768, 8.346, 21.79], [4.063, 10.074, 18.717], [3.396, 8.346, 23.26], [6.883, 8.667, 16.664], [8.484, 6.478, 19.244], [4.282, 6.249, 17.362], [7.348, 3.093, 22.892], [0.596, 7.632, 15.929], [8.493, 3.061, 19.238], [0.475, 4.67, 17.874], [0.953, 1.345, 23.32], [0.486, 4.835, 15.859], [3.396, 4.843, 23.258], [10.015, 1.344, 21.792], [3.717, 2.916, 19.046], [6.204, 8.348, 23.32], [5.878, 3.093, 21.502], [4.789, 4.077, 14.437], [4.88, 3.467, 17.483], [1.564, 6.298, 18.55], [9.032, 5.662, 15.684], [3.354, 6.596, 21.304], [3.595, 10.152, 16.544], [5.88, 6.596, 21.505], [4.763, 1.343, 21.792], [0.955, 4.847, 23.317], [9.587, 1.4, 19.697], [8.603, 10.094, 21.309], [7.351, 10.094, 22.892], [10.014, 4.844, 21.792], [8.646, 8.344, 23.265], [9.841, 9.219, 15.325], [0.955, 8.341, 23.318], [0.655, 8.086, 17.939], [1.794, 0.903, 16.506], [4.763, 1.294, 19.678], [10.082, 8.014, 13.459], [9.352, 3.511, 17.51], [9.613, 6.335, 17.602], [8.602, 6.594, 21.309], [0.63, 6.593, 21.498], [6.204, 4.844, 23.317], [6.664, 1.897, 14.049], [4.448, 4.91, 19.634], [4.767, 4.844, 21.788], [6.202, 1.343, 23.318], [3.349, 3.09, 21.305], [3.394, 1.346, 23.268], [2.463, 8.637, 18.594], [8.6, 3.098, 21.308], [2.94, 2.33, 15.497], [5.882, 10.095, 21.499], [0.308, 3.168, 13.813], [7.088, 5.133, 16.133], [2.607, 5.662, 14.419], [8.411, 7.737, 15.642], [6.895, 4.29, 13.82], [1.604, 1.646, 13.099], [7.445, 1.801, 18.177], [8.55, 1.894, 16.17], [5.984, 9.798, 18.088], [4.46, 2.11, 14.181], [3.67, 0.096, 13.938], [8.067, 10.389, 19.108], [7.64, 7.833, 12.132], [3.5, 5.144, 12.562], [9.646, 8.271, 19.451], [0.449, 9.907, 17.089], [1.736, 7.381, 14.144], [3.393, 8.116, 14.805], [3.233, 4.486, 16.042], [0.182, 1.82, 15.768]]}, "run_times": ["melt and quench of 2 cells with the learned potential PET-MAD, 64 runs (164 atoms): 2,374 to 6,176 s each on 4 vCPUs (AMD EPYC, Intel Xeon).", "r²SCAN relaxation, 128 runs (164 atoms): 116 to 1,543 s each on 16 vCPUs (AMD EPYC, Intel Xeon).", "HSE06 single point, 4 runs (164 atoms): 417 to 856 s each on 16 vCPUs (AMD EPYC, Intel Xeon)."]}